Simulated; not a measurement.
{"formula": "C18H18O2", "space_group": "P-1", "property": "Bader charges", "method": {"name": "r²SCAN+rVV10, with Bader's analysis of the density", "program": "our DFT code", "known_error": "In our tests on over 100 crystals, our DFT code's and VASP's mean charges of an element differed by 0.01 e in the median, and by about 0.3 e at most, in perchlorates, where our DFT code's match a calculation with all the electrons."}, "notes": ["Sites are numbered by element in the order of the structure's list, and are given only where an element's atoms differ by 0.05 e or more.", "A Bader charge is not an oxidation state: in a salt it's usually smaller, and in an alloy it also counts how the atoms share the space.", "Our own script averages the atoms' charges, and gives any maximum of the density on a bond between two like atoms of a non-metal or metalloid to those atoms.", "The remaining notes are on the crystal's structure and ground state.", "In a crystal of molecules, the gap in r²SCAN+rVV10 was typically 35 to 45% narrower than by G₀W₀ in our tests."], "values": {"mean_charges_e": {"C": 0.06, "H": 0.08, "O": -1.25}, "charges_of_unlike_sites_e": {"C1": -0.02, "C2": 1.66, "C3": -0.08, "C4": 0.07, "C5": -0.06, "C6": -0.04, "C7": -0.04, "C8": 0.03, "C9": -0.06, "C10": -0.05, "C11": -0.05, "C12": -0.04, "C13": -0.03, "C14": -0.04, "C15": -0.04, "C16": -0.05, "C17": -0.04, "C18": -0.04, "H1": 0.04, "H2": 0.02, "H3": 0.66, "H4": 0.03, "H5": 0.04, "H6": 0.02, "H7": 0.05, "H8": 0.05, "H9": 0.04, "H10": 0.02, "H11": 0.04, "H12": 0.04, "H13": 0.06, "H14": 0.06, "H15": 0.05, "H16": 0.06, "H17": 0.06, "H18": 0.06}, "mean_basin_volumes_Å3": {"C": 10.4, "H": 6.5, "O": 16.6}}, "structure": {"cell": {"a": 8.753, "b": 9.096, "c": 9.373, "alpha": 100.13, "beta": 109.73, "gamma": 91.2}, "sites": [["C", "2i", 0.0105, 0.0906, 0.2269], ["C", "2i", 0.0351, 0.3611, 0.3433], ["C", "2i", 0.0387, 0.7056, 0.9337], ["C", "2i", 0.0627, 0.2483, 0.2156], ["C", "2i", 0.1684, 0.7835, 0.0434], ["C", "2i", 0.2265, 0.2286, 0.71], ["C", "2i", 0.2426, 0.2564, 0.2307], ["C", "2i", 0.2559, 0.7366, 0.194], ["C", "2i", 0.2835, 0.207, 0.0997], ["C", "2i", 0.303, 0.1039, 0.6686], ["C", "2i", 0.3176, 0.3659, 0.7788], ["C", "2i", 0.3673, 0.3025, 0.373], ["C", "2i", 0.4379, 0.7471, 0.2321], ["C", "2i", 0.4454, 0.2031, 0.1099], ["C", "2i", 0.4311, 0.7488, 0.7484], ["C", "2i", 0.4697, 0.1161, 0.6973], ["C", "2i", 0.4705, 0.6989, 0.6171], ["C", "2i", 0.4845, 0.3777, 0.8078], ["H", "2i", -0.0057, 0.5994, 0.9499], ["H", "2i", 0.0309, 0.0088, 0.1367], ["H", "2i", 0.063, 0.5677, 0.4401], ["H", "2i", 0.0827, 0.0667, 0.3391], ["H", "2i", 0.0965, 0.2191, 0.688], ["H", "2i", 0.1177, 0.9212, 0.7853], ["H", "2i", 0.1878, 0.1722, -0.0117], ["H", "2i", 0.215, 0.89, 0.0298], ["H", "2i", 0.2105, 0.6232, 0.1916], ["H", "2i", 0.2283, 0.8114, 0.286], ["H", "2i", 0.233, -0.0035, 0.6142], ["H", "2i", 0.2592, 0.4639, 0.8116], ["H", "2i", 0.3397, 0.3403, 0.4773], ["H", "2i", 0.3046, 0.7496, 0.7396], ["H", "2i", 0.3752, 0.6601, 0.5061], ["H", "2i", 0.4449, 0.5151, 0.1381], ["H", "2i", 0.4742, 0.1642, 0.0065], ["H", "2i", 0.4712, 0.9817, 0.335], ["O", "2i", 0.0349, 0.6764, 0.5733], ["O", "2i", 0.086, 0.5, 0.3523]], "relaxed_in": "r²SCAN+rVV10", "starting_structure": "a measured one from the Crystallography Open Database"}, "ground_state": {"method": "r²SCAN+rVV10", "program": "our DFT code", "energy_above_hull_meV_per_atom": 154, "magnetic_order": "none"}, "notes_on_the_results": {"notes": ["The basins leave out 2% of the cell, where the density is under 0.001 electrons per bohr³.", "The remaining notes are on the crystal's structure and ground state.", "Its volume ends 8% smaller than in the measured structure from which it began. The calculation leaves out thermal and zero-point expansion."]}, "run_times": {"this_property": ["Our DFT code, r²SCAN+rVV10 single point with Bader charges (76 atoms, 64 k-points): 83 s on 16 vCPUs (Intel Xeon)."]}}